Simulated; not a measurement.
{"formula": "Ba3CeAl2O8", "space_group": "P-3m1", "property": "orbital make-up of the electronic states", "method": {"name": "r²SCAN, with Löwdin's projections of the states", "program": "our DFT code", "known_error": "In our tests on 61 crystals, our DFT code and VASP agreed within 0.05 eV on a centre and 1 point on a share nine times in ten, but another choice of orbitals often changes a share by 10 to 60% of itself, and typically moves a centre by 0.1 eV, or by 0.3 for an early metal's d and 0.7 for a metal's p."}, "notes": ["Our DFT code projects the states on free atoms' orbitals, made orthogonal by Löwdin's method, and our own script averages over energy, so counts and shares are approximate.", "A shell's centre is the mean energy of the middle 80% of its filled states, over all its element's atoms, and its marks are the means around their 10% and 90% points. Its count includes its share of the bonds, so a formally empty shell has one too.", "What a shell has below the lowest energy that is counted, as in the 2s bands of N, O and F, is left out, so its count can be short.", "Energies are from the valence-band top, and states are counted down to −12 eV, or −17 for Ba 5p. A shell may have gaps between its marks, so its centre is a mean and needn't be a level. Weight in a distant band can pull a mark far out, and the centre too.", "The shares of the highest filled and the lowest empty state are means over any states that are degenerate with them. Those within 0.3 eV can differ, since a flatter band nearby can outweigh that state.", "The rest of the states lies in shells that aren't named, such as most elements' outer s, or in no orbital, as between the atoms. Most metals' empty p shells aren't projected on, so their neighbours' counts and shares take in part of that weight.", "The empty d shell of Ba is projected on for the shares, and not for the counts.", "The d shells of Ba and Ce are wide enough to take in part of the neighbours' states, so their weight in the filled states can be too high.", "These states are calculated without spin–orbit coupling, which would split Ba 5p and Ce 4f.", "The remaining notes are on the crystal's structure and ground state.", "The gap in r²SCAN is typically 20 to 30% too narrow, by our tests."], "structure": {"cell": {"a": 5.897, "c": 7.512}, "sites": [["Ba", "1a", 0, 0, 0], ["Ba", "2d", "1/3", "2/3", 0.3224], ["Ce", "1b", 0, 0, 0.5], ["Al", "2d", "1/3", "2/3", 0.7802], ["O", "2d", "1/3", "2/3", 0.0073], ["O", "6i", 0.1735, 0.8265, 0.6824]], "relaxed_in": "r²SCAN", "starting_structure": "a calculated one from the Alexandria database"}, "values": {"filled_shells": {"Ba 5p": {"electrons_per_atom": 5.9, "centre_eV": -11.03, "lower_mark_eV": -11.5, "upper_mark_eV": -10.1}, "Ce 5d": {"electrons_per_atom": 1.6, "centre_eV": -3.23, "lower_mark_eV": -6.5, "upper_mark_eV": -2.0}, "Ce 4f": {"electrons_per_atom": 0.9, "centre_eV": -1.99, "lower_mark_eV": -3.1, "upper_mark_eV": -1.0}, "Al 3p": {"electrons_per_atom": 0.8, "centre_eV": -2.81, "lower_mark_eV": -6.7, "upper_mark_eV": -1.1}, "O 2p": {"electrons_per_atom": 5.1, "centre_eV": -1.94, "lower_mark_eV": -3.8, "upper_mark_eV": -0.5}}, "shares_within_0.3_eV_of_the_valence_band_top_percent": {"O 2p": 91, "Ba 5d": 5, "Al 3p": 1, "Ce 4f": 1, "the rest": 2}, "shares_within_0.3_eV_of_the_conduction_band_bottom_percent": {"Ce 4f": 97, "O 2p": 2}, "shares_of_the_highest_filled_state_percent": {"O 2p": 94, "Ba 5d": 2, "Al 3p": 1, "Ce 4f": 1, "the rest": 2}, "shares_of_the_lowest_empty_state_percent": {"Ce 4f": 99, "Ba 5d": 1}}, "ground_state": {"method": "r²SCAN", "program": "our DFT code", "energy_above_hull_meV_per_atom": 55, "magnetic_order": "none"}, "notes_on_the_results": {"notes": ["The highest energy at which Ba 5p holds most of the states is −10.56 eV, and the next band begins 5.55 eV above that."]}, "run_times": {"this_property": ["Our DFT code, r²SCAN single point with density of states, 2 runs (14 atoms, 100 k-points, 968-point k-mesh for the density of states): 21 to 25 s each on 16 vCPUs (Intel Xeon).", "Of these, the runs added for the analysis of the shells (methods run: r²SCAN) used 6.7 vCPU-minutes.", "Of these, the runs added for the analysis of the band edges (methods run: r²SCAN) used 5.6 vCPU-minutes.", "A calculation may also rest on runs that weren't added for it."]}}